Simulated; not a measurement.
{"material": "amorphous SiO₂/largely crystalline HfO₂ with an oxide layer of 50% Ca and 50% Dy", "family": "dipole layers between amorphous silica and largely crystalline hafnia", "design": {"dopant": "Ca", "codopant": "Dy", "share": 50}, "added_cations_1e14_per_cm2": {"Ca": 3.63, "Dy": 3.63}, "method": "Learned potentials made this structure. NEP89 quenched the two films, and PET-MAD relaxed them, and then, with every mass set to 25 u, melted the middle of the stack at 5000 K, held it at 3200 K for 4.5 ps, cooled it to 1400 K in 9 ps and then to 100 K, and relaxed it. r²SCAN in our DFT code at 500 eV (PAW, Γ point, dipole correction) then relaxed it for up to 12 steps, towards 0.12 eV/Å. Atoms tagged 0 stayed where the potentials put them, and those tagged 2 moved as one body. The undoped stacks' and crystalline oxides' values were calculated beforehand in our DFT code, with the same PAW files. A threshold shift is the vacuum step of a blank, which is the same stack with a layer of HfO₂, less this stack's. The learned potential is poor for open 4f shells, so it melted Y in place of Dy, and only the DFT relaxation tells the two apart. There Dy is trivalent, with its 4f electrons held in the core, so their levels are left out of the gap.", "check_against_measurements": "This method missed its check: for six elements, differences between mean shifts were 0.32 V off, where 0.25 was allowed and predicting no change gives 0.44. That supports a large change's direction, and not its size. The other quantities are unchecked. No measured shift was compared for Ca. Measured with Dy alone, in other stacks: about −0.25 V from a 1 nm cap, of which an unknown share reached the interface (Van Elshocht et al., Journal of Vacuum Science and Technology B 27, 209, 2009).", "limits": "There is no silicon channel, gate metal or fixed charge, and the layer was put at the interface by hand. The potentials have no explicit long-range electrostatics. PET-MAD's energies favour large dipoles more than r²SCAN's do, so it probably exaggerates differences between layers. The slab's free faces can set its gap. The melt's height is fixed by an assumed volume for each oxide, which the added thickness mostly repeats.", "note": "This is one small glass. Its step scatters from glass to glass by 0.6 to 1.2 V, depending on the layer, so only the mean of many is a prediction. A state's shares are as our DFT code divides it among the atoms, and another division would give other shares.", "caution": "Some of these results are doubtful; see the notes after them.", "zero_of_the_shifts": "The blank only adds HfO₂ to HfO₂, which should shift nothing, yet its vacuum step lies 0.26 ± 0.05 V from that of the stack with no layer, for an unknown cause. So the zero of these shifts is unsure by about that much, and those from the blank were mostly more negative than the measured ones.", "threshold_shift_of_all_cells_V": {"mean": -0.68, "standard_error": 0.082, "cells": 128, "mean_from_the_stack_with_no_layer": -0.415}, "r2SCAN": {"vacuum_step_hafnia_less_silica_eV": -2.352, "slab_gap_eV": 3.278, "highest_filled_state_shares": {"O": 0.93, "Si": 0.05, "Hf": 0.0, "Dy": 0.0, "Ca": 0.02}, "lowest_empty_state_shares": {"O": 0.4, "Si": 0.0, "Hf": 0.6, "Dy": 0.0, "Ca": 0.0}, "threshold_shift_V": 1.076, "largest_force_left_eV_per_angstrom": 0.099, "dopants": {"Ca": {"effective_coordination_number": 4.7, "oxygen_bond_angstrom": 2.359, "share_of_its_oxygens_on_Si": 0.5, "share_of_its_oxygens_on_Hf": 0.56}, "Dy": {"effective_coordination_number": 5.38, "oxygen_bond_angstrom": 2.256, "share_of_its_oxygens_on_Si": 0.6, "share_of_its_oxygens_on_Hf": 0.45}}, "Si_O_Si_bridges": 41, "oxygens_on_one_Si": 14, "O_O_bonds": 0}, "structure_from_the_learned_potentials": {"cell_angstrom": [10.5, 10.5, 29.0], "elements": "O O O O O O Si O Si Si Si O O O O O Si Si Si O O O O O O Si Si Si O O O Si O O O O Si O O O O Si O O O O Si Si O O Si Si O O Si O O O O O Si Si Si Si O O O Si O O O Si O O Hf O O Hf Hf Hf O O O Hf O O O O Hf O O O Hf O O Hf O O O O Hf O Hf O O Hf O O O O O O Hf Hf Hf O Hf Hf O O O Hf Hf O Hf O O O Hf O Hf O O O O O O O O Hf Hf O O Hf O Dy Ca O Ca Dy O Ca O O Ca Dy O O Dy O O O", "tags": "010001100100101110101101100111011110100001101111011100001100000110101010222211121121122122122121222111221222211122111111122211121211212121222211111111111111111111", "positions_angstrom": [[2.609, 7.785, 8.3], [6.195, 8.883, 10.699], [5.663, 5.964, 8.517], [4.306, 8.141, 6.352], [8.296, 1.01, 6.189], [10.419, 9.428, 13.013], [0.177, 1.762, 12.24], [8.242, 5.737, 7.512], [5.286, 4.387, 8.451], [10.049, 4.452, 11.733], [10.488, 8.053, 6.466], [6.395, 3.799, 7.442], [6.546, 2.039, 16.588], [2.153, 3.563, 5.732], [5.702, 6.121, 12.176], [8.633, 9.623, 10.051], [1.362, 4.276, 16.412], [8.825, 5.439, 6.026], [1.26, 7.379, 9.123], [3.838, 4.085, 7.789], [5.7, 3.363, 9.693], [0.388, 3.074, 16.201], [0.274, 1.742, 6.022], [8.012, 1.742, 10.01], [3.74, 4.1, 12.2], [6.728, 1.001, 6.519], [0.624, 3.317, 6.266], [4.969, 9.833, 10.055], [7.829, 7.06, 9.724], [10.348, 0.962, 10.886], [6.477, 1.127, 8.147], [6.42, 1.864, 9.579], [2.279, 4.331, 17.795], [5.458, 0.878, 10.416], [2.075, 3.475, 10.1], [6.797, 8.0, 7.536], [0.93, 4.304, 9.255], [1.538, 8.068, 5.948], [9.853, 0.628, 8.216], [2.889, 5.972, 6.277], [6.051, 10.086, 6.095], [2.629, 6.201, 14.852], [1.143, 4.768, 12.156], [4.785, 4.361, 5.372], [3.127, 6.85, 16.298], [10.051, 4.3, 10.124], [2.285, 3.669, 11.691], [9.194, 0.608, 9.742], [9.567, 6.902, 5.728], [9.67, 3.018, 12.345], [10.147, 10.23, 14.328], [7.749, 8.39, 10.684], [9.976, 4.324, 5.696], [4.895, 9.647, 8.417], [7.15, 6.618, 8.329], [6.222, 2.207, 5.535], [0.978, 7.783, 10.625], [1.463, 5.771, 9.082], [7.487, 4.775, 5.263], [0.604, 3.731, 7.821], [3.409, 4.463, 6.255], [5.507, 8.925, 7.098], [6.265, 3.812, 5.821], [4.714, 5.166, 13.004], [3.745, 9.452, 10.964], [0.049, 7.833, 8.118], [3.653, 9.625, 14.34], [2.859, 7.511, 6.717], [9.205, 5.614, 12.362], [9.984, 9.557, 6.117], [0.06, 1.248, 13.796], [9.77, 0.587, 6.61], [8.745, 3.572, 21.723], [1.752, 8.823, 21.73], [6.996, 10.236, 22.208], [3.496, 1.177, 23.737], [0.0, 4.18, 19.933], [3.118, 0.764, 18.099], [1.812, 3.353, 19.57], [5.247, 2.324, 23.311], [1.55, 7.041, 18.609], [6.748, 2.345, 19.681], [3.501, 8.868, 23.688], [8.67, 8.903, 19.301], [8.706, 10.375, 15.031], [1.749, 6.101, 21.92], [6.998, 6.427, 23.732], [3.612, 7.544, 19.962], [6.997, 4.986, 22.207], [1.748, 3.573, 21.726], [8.366, 4.794, 17.984], [5.25, 3.57, 21.724], [3.497, 10.236, 22.212], [8.399, 4.564, 14.964], [8.747, 8.821, 21.726], [6.721, 6.102, 18.37], [10.499, 6.427, 23.735], [5.246, 0.849, 21.923], [6.998, 1.178, 23.733], [7.002, 10.095, 20.036], [9.061, 5.725, 16.294], [5.09, 7.431, 18.037], [8.746, 2.324, 23.308], [3.499, 3.618, 23.682], [5.138, 4.809, 18.013], [1.75, 7.572, 23.312], [1.748, 0.85, 21.922], [10.497, 1.178, 23.735], [3.499, 6.425, 23.733], [3.465, 10.08, 20.065], [9.21, 7.364, 14.94], [3.875, 2.317, 19.184], [10.498, 10.238, 22.211], [3.498, 4.986, 22.206], [7.954, 8.64, 15.854], [1.455, 1.605, 18.874], [5.219, 3.607, 19.696], [3.382, 6.215, 18.425], [6.965, 4.844, 20.082], [2.292, 9.422, 17.754], [3.344, 1.554, 16.282], [5.248, 7.573, 23.308], [1.748, 2.324, 23.31], [10.497, 8.869, 23.686], [5.236, 8.857, 19.574], [6.414, 8.299, 14.699], [5.081, 10.28, 18.039], [8.747, 0.848, 21.92], [1.877, 8.714, 19.651], [5.246, 8.821, 21.724], [6.906, 0.992, 18.172], [7.124, 7.596, 19.614], [5.248, 6.098, 21.918], [0.549, 5.69, 16.492], [6.995, 8.869, 23.683], [3.431, 4.796, 20.07], [6.998, 3.62, 23.684], [7.28, 6.732, 16.594], [10.495, 3.62, 23.682], [10.497, 4.988, 22.208], [8.748, 7.573, 23.311], [8.748, 6.1, 21.92], [10.491, 9.548, 19.967], [8.622, 3.453, 19.486], [2.475, 4.575, 15.192], [0.075, 7.438, 12.508], [8.804, 2.36, 15.79], [8.785, 1.926, 18.257], [4.872, 3.378, 16.01], [7.435, 6.239, 13.538], [1.383, 7.084, 14.39], [4.611, 8.742, 16.095], [3.712, 6.33, 13.658], [1.797, 2.215, 12.349], [4.67, 8.421, 12.658], [2.415, 0.712, 14.522], [5.549, 4.488, 14.186], [7.772, 9.742, 17.612], [0.947, 7.983, 16.534], [0.787, 9.968, 15.461], [8.212, 7.953, 12.155], [9.461, 7.908, 17.651]]}, "structure_after_r2SCAN": {"cell_angstrom": [10.5, 10.5, 29.0], "elements": "O O O O O O Si O Si Si Si O O O O O Si Si Si O O O O O O Si Si Si O O O Si O O O O Si O O O O Si O O O O Si Si O O Si Si O O Si O O O O O Si Si Si Si O O O Si O O O Si O O Hf O O Hf Hf Hf O O O Hf O O O O Hf O O O Hf O O Hf O O O O Hf O Hf O O Hf O O O O O O Hf Hf Hf O Hf Hf O O O Hf Hf O Hf O O O Hf O Hf O O O O O O O O Hf Hf O O Hf O Dy Ca O Ca Dy O Ca O O Ca Dy O O Dy O O O", "tags": "010001100100101110101101100111011110100001101111011100001100000110101010222211121121122122122121222111221222211122111111122211121211212121222211111111111111111111", "positions_angstrom": [[2.609, 7.785, 8.3], [6.063, 8.852, 10.689], [5.663, 5.964, 8.517], [4.306, 8.141, 6.352], [8.296, 1.01, 6.189], [10.226, 9.42, 12.902], [-0.02, 1.741, 12.194], [8.242, 5.737, 7.512], [5.286, 4.387, 8.451], [9.883, 4.436, 11.652], [10.488, 8.053, 6.466], [6.395, 3.799, 7.442], [6.187, 1.94, 16.387], [2.153, 3.563, 5.732], [5.45, 6.097, 12.072], [8.502, 9.64, 10.023], [1.011, 4.191, 16.237], [8.825, 5.439, 6.026], [1.26, 7.381, 9.121], [3.838, 4.085, 7.789], [5.694, 3.373, 9.699], [0.042, 2.984, 16.048], [0.274, 1.742, 6.022], [8.001, 1.768, 9.989], [3.564, 4.019, 12.199], [6.728, 1.001, 6.519], [0.624, 3.317, 6.266], [4.905, 9.875, 10.036], [7.799, 7.07, 9.73], [10.284, 0.912, 10.845], [6.477, 1.127, 8.147], [6.41, 1.876, 9.569], [1.901, 4.236, 17.635], [5.471, 0.882, 10.42], [1.941, 3.416, 10.112], [6.797, 8.0, 7.536], [0.876, 4.319, 9.247], [1.538, 8.068, 5.948], [9.853, 0.628, 8.216], [2.889, 5.972, 6.277], [6.051, 10.086, 6.095], [2.316, 6.125, 14.711], [0.964, 4.717, 12.145], [4.785, 4.361, 5.372], [2.771, 6.763, 16.169], [9.955, 4.352, 10.046], [2.106, 3.612, 11.7], [9.134, 0.598, 9.7], [9.567, 6.902, 5.728], [9.476, 2.996, 12.228], [9.866, 10.194, 14.212], [7.626, 8.41, 10.658], [9.976, 4.324, 5.696], [4.895, 9.647, 8.417], [7.15, 6.618, 8.329], [6.222, 2.207, 5.535], [0.961, 7.799, 10.617], [1.473, 5.769, 9.12], [7.487, 4.775, 5.263], [0.604, 3.731, 7.821], [3.409, 4.463, 6.255], [5.507, 8.925, 7.098], [6.265, 3.812, 5.821], [4.496, 5.149, 12.944], [3.632, 9.563, 10.898], [0.049, 7.833, 8.118], [3.357, 9.498, 14.217], [2.859, 7.511, 6.717], [9.006, 5.588, 12.25], [9.984, 9.557, 6.117], [-0.245, 1.23, 13.731], [9.77, 0.587, 6.61], [8.335, 3.446, 21.544], [1.342, 8.697, 21.551], [6.586, 10.11, 22.029], [3.086, 1.051, 23.558], [-0.406, 4.062, 19.754], [2.729, 0.668, 17.921], [1.409, 3.237, 19.386], [4.837, 2.198, 23.132], [1.157, 6.946, 18.434], [6.33, 2.251, 19.47], [3.091, 8.742, 23.509], [8.284, 8.819, 19.136], [8.409, 10.304, 14.884], [1.339, 5.975, 21.741], [6.588, 6.301, 23.554], [3.209, 7.45, 19.795], [6.587, 4.86, 22.028], [1.338, 3.447, 21.547], [7.97, 4.671, 17.812], [4.841, 3.444, 21.545], [3.087, 10.11, 22.033], [8.111, 4.501, 14.791], [8.337, 8.695, 21.548], [6.336, 6.009, 18.196], [10.089, 6.301, 23.556], [4.836, 0.723, 21.744], [6.588, 1.052, 23.554], [6.591, 10.003, 19.863], [8.716, 5.628, 16.161], [4.712, 7.328, 17.894], [8.337, 2.198, 23.129], [3.089, 3.492, 23.503], [4.752, 4.704, 17.825], [1.34, 7.446, 23.134], [1.338, 0.724, 21.743], [10.087, 1.052, 23.556], [3.09, 6.299, 23.554], [3.068, 9.977, 19.894], [8.943, 7.3, 14.86], [3.466, 2.205, 19.038], [10.088, 10.112, 22.032], [3.088, 4.86, 22.028], [7.646, 8.57, 15.696], [1.053, 1.498, 18.688], [4.806, 3.512, 19.512], [2.987, 6.121, 18.269], [6.551, 4.743, 19.906], [1.908, 9.328, 17.596], [2.989, 1.473, 16.117], [4.838, 7.447, 23.13], [1.338, 2.198, 23.132], [10.087, 8.743, 23.507], [4.843, 8.763, 19.401], [6.133, 8.215, 14.532], [4.691, 10.187, 17.865], [8.338, 0.722, 21.741], [1.472, 8.618, 19.467], [4.836, 8.695, 21.545], [6.52, 0.9, 17.972], [6.753, 7.499, 19.437], [4.838, 5.972, 21.739], [0.2, 5.602, 16.322], [6.585, 8.743, 23.504], [3.034, 4.698, 19.901], [6.588, 3.494, 23.506], [6.957, 6.673, 16.458], [10.085, 3.494, 23.503], [10.088, 4.862, 22.029], [8.338, 7.447, 23.132], [8.339, 5.974, 21.742], [10.097, 9.474, 19.832], [8.214, 3.342, 19.304], [2.148, 4.5, 15.04], [-0.136, 7.422, 12.38], [8.46, 2.289, 15.596], [8.401, 1.81, 18.096], [4.527, 3.294, 15.828], [7.217, 6.196, 13.383], [1.085, 7.021, 14.246], [4.307, 8.605, 15.935], [3.446, 6.28, 13.569], [1.599, 2.174, 12.382], [4.425, 8.364, 12.526], [2.135, 0.603, 14.35], [5.339, 4.523, 14.141], [7.381, 9.646, 17.44], [0.584, 7.896, 16.361], [0.496, 9.918, 15.347], [8.063, 7.956, 12.132], [9.125, 7.847, 17.539]]}, "notes_on_the_results": {"known_limit": "Where our DFT code holds a lanthanide's 4f shell in the core, it uses pslibrary's PAW files with an added f projector. That projector was set by agreement with VASP, so a repeat in VASP isn't wholly independent. "}, "run_times": ["melt and quench of 2 cells with the learned potential PET-MAD, 64 runs (162 atoms): 2,986 to 5,353 s each on 4 vCPUs (AMD EPYC, Intel Xeon).", "r²SCAN relaxation in our DFT code, 128 runs (162 atoms): 137 to 1,012 s each on 16 vCPUs (AMD EPYC, Intel Xeon).", "HSE06 single point in our DFT code, 4 runs (162 atoms): 480 to 729 s each on 16 vCPUs (AMD EPYC)."]}